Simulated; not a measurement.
{"formula": "Ru2RhPt", "space_group": "Pmma", "property": "Mössbauer parameters", "of": {"nucleus": "99Ru"}, "method": {"name": "r²SCAN", "program": "dft", "known_error": "In our tests its isomer shifts missed 11 measured ones by 0.06 mm/s on average, of a range of 1.9."}, "notes": ["The parameters are for atoms at rest. Velocities are for the γ ray of 89.4 keV. The coupling is eQVzz, for the excited level's tabulated quadrupole moment Q of +231 mb (Stone, IAEA, INDC(NDS)-0833, 2021). A site's number counts its element's sites in the structure's order.", "The isomer shift is against Ru metal, from the density at the nucleus by a straight line that is fitted to the measured shifts of 11 sites. Four of those are complex ions, which we calculated in salts of our own choice. We haven't compared this nucleus's calculated couplings with measured ones.", "Spin–orbit coupling is left out, which can move the gradients at and beside Pt. In our tests it moved some heavy elements' by next to nothing, and Bi's in Bi₂Se₃ by over half."], "structure": {"cell": {"a": 3.811, "b": 3.815, "c": 7.696}, "sites": [["Ru", "2e", 0.25, 0, 0.1177], ["Ru", "2f", 0.25, 0.5, 0.8826], ["Rh", "2e", 0.25, 0, 0.6318], ["Pt", "2f", 0.25, 0.5, 0.3688]], "relaxed_in": "r²SCAN", "starting_structure": "a calculated one from the Alexandria database"}, "values": {"sites": {"Ru1": {"isomer_shift_mm_per_s": -0.03, "quadrupole_coupling_mm_per_s": -0.07, "Vzz_1e21_V_per_m2": -0.93, "asymmetry": 0.44, "Vzz_axis": "along c"}, "Ru2": {"isomer_shift_mm_per_s": -0.03, "quadrupole_coupling_mm_per_s": -0.06, "Vzz_1e21_V_per_m2": -0.83, "asymmetry": 0.27, "Vzz_axis": "along c"}}, "mean_isomer_shift_mm_per_s": -0.03}, "ground_state": {"method": "r²SCAN", "program": "dft", "energy_above_hull_meV_per_atom": 16, "magnetic_order": "none"}, "notes_on_the_results": {"notes": ["At Ru1, a coarser mesh of k-points changes the quadrupole coupling by 0.01 mm/s.", "By Löwdin's projections, Ru1's d orbitals hold 7.16 electrons, and dxy + dx²−y² − (dxz + dyz)/2 − dz² is +0.01, with z along the axis of Vzz; Ru2's d orbitals hold 7.16 electrons, and dxy + dx²−y² − (dxz + dyz)/2 − dz² is +0.01, with z along the axis of Vzz. These counts move charge from anions to cations, so they compare only between sites with like neighbours, and to about 0.03 electron. A positive imbalance makes Vzz more positive, but uneven p orbitals, which aren't counted, often outweigh it."]}, "run_times": {"this_property": ["r²SCAN single point with electric field gradients, 2 runs (8 atoms): 17 s (1,584 k-points) and 26 s (3,564 k-points) on 16 vCPUs (AMD EPYC).", "r²SCAN single point (8 atoms, 800 k-points): 40 s on 4 vCPUs (AMD EPYC).", "Together these used 14 vCPU-minutes."]}}